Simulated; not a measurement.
{"what": "The least recoil energy that knocks Ni off a surface, as in sputtering and in the ion step of plasma atomic layer etching", "surface": "bare NiSi(010), in the setting Pnma, whose b is the shortest axis", "kick": "It's given to the Ni atom, along the outward normal.", "series": "Other records change the material, its ending, the modifier, its coverage, the kicked atoms or the angle.", "method": "Born–Oppenheimer molecular dynamics in plane-wave PAW DFT, with r²SCAN in VASP, a cutoff of 400 eV and no dipole correction. It has a shifted 2×2 mesh, Gaussian smearing of 0.2 eV, whose free energy it follows, and the PAW files Ni and Si.", "search": "The kicked atoms are given one common velocity, and the rest start still, at 0 K. Velocity Verlet moves them on VASP's forces, with no thermostat and a time step that keeps each move under about 0.1 Å. As bonds stretch, the electrons are solved again from spin-polarised starts, and a lower state is taken. A trial near the threshold then goes back to about where that state became the lower. The energy that it still gains is added to the outward motion of the kicked atoms and their ligands. A trial ends once the leading atom has turned back, or has come clear, with whatever it carries, by 2.5 Å more than the covalent radii's sum and at least 4 Å, or by 0.8 Å less once it's over the whole slab and pulled by under 0.2 eV/Å. One that does neither in 1.6 ps or 700 steps, or that nears the slab's next image, counts as not leaving. One that is clear counts as leaving if it has energy to spare. That is its kinetic energy along the normal, less the binding that remains and the numerical drift of the total energy, of which a hot molecule, or one with atoms that weren't kicked, is charged only its rise's share. The binding comes from the slab and the fragment calculated apart, each neutral and as it stands. Kicks are tried until one that takes it off and one that doesn't lie within 6%. That assumes that a stronger kick never does less, which can fail where the atom runs into others or can take them with it. Where that seemed likely, a weaker kick was tried too.", "limits": "This is one site and one direction, and counts only the first flight. What leaves is taken to be neutral, and the electrons stay in their lowest state that was found. Their total spin is free to change, which a real flight may be too quick for, and would then cost more. There are no vibrations, which would spread the threshold, and no spin–orbit coupling, which would lower it for a heavy open-shell atom. It isn't the ion energy at which sputtering begins, since an ion passes on only part of its energy, and that has to be turned outwards.", "check_against_measurements": "Three thresholds in r²SCAN were checked against electron-beam damage. A threshold's largest part is the energy to free an atom, which was checked by 24 elements' cohesive energies, without zero-point or spin–orbit terms. In r²SCAN those are a mean of 0.36 eV (6%) off, and the differences between elements 0.51 eV (25%), of which 94% have the right sign. The three thresholds meet the marks that were set beforehand, and those differences miss theirs, of 20%. Neither check has a surface of this sort, so it's unchecked.", "slab": "Ni₄₀Si₄₀, over 113 Å². The slab was cut from the bulk crystal, with 5 atomic layers. The lowest 2 are held at the bulk's places. This five-layer slab takes a (1×2) distortion of up to 0.5 Å, which is calculated and not a measured one, and an adsorbate can change it. A search found a rearranged form of the unmodified surface that r²SCAN+rVV10 puts 0.12 eV a cell lower, which wasn't used. Its lattice is r²SCAN+rVV10's, from our DFT code. Its free atoms were relaxed in r²SCAN in VASP, to a largest force of 0.03 eV/Å.", "threshold_in_r²SCAN": {"eV": 7.44, "between_eV": [7.239, 7.637], "found": "as the middle of those two kicks, to within 2.7%", "the_Ni_leaves_just_above_it_as": "Ni", "ratio_to_the_frozen_removal_energy": 1.25}, "the_kicked_atoms": {"about": "In r²SCAN, before the kick. Bonds are judged by distance, up to 1.25 times the covalent radii's sum, but none is counted between a compound's cations, and only one for an H on a non-metal. Bader's charges scatter by about 0.1 e between like atoms.", "kicked_mass_Da": 58.7, "depth_of_the_Ni_under_the_highest_atom_Å": 0.03, "bonds_to_the_rest_Å": {"Ni–Ni": [2.62, 2.7, 2.85], "Ni–Si": [2.19, 2.22, 2.24, 2.33]}, "Bader_charges_e": {"the_kicked_Ni": -0.57, "mean_of_the_atoms_that_hold_it": {"Ni": -0.35, "Si": 0.49}}}, "frozen_removal_energy": {"about": "The energy to take the kicked atoms far away with every atom frozen, theirs and the slab's, as single points on the r²SCAN structure. The slab and the free atoms are each neutral, and each the lowest that a few starting spins led to. The other methods start from r²SCAN's electronic states, and only rVV10 has long-range dispersion. Nothing relaxes, so it's more than a desorption energy.", "eV": {"r²SCAN": 5.96, "r²SCAN+rVV10": 6.17, "PBEsol": 6.79, "RPBE": 5.33}, "the_methods": "agree that it costs energy", "spread_eV": 1.46, "spread_%_of_r²SCAN's": 24.5, "moments_in_r²SCAN_μB": {"free Ni": 2, "the slab that is left": 0.0}}, "trials_in_r²SCAN": [{"kick_eV": 7.239, "outcome": "the Ni turned back", "after_fs": 210, "steps_calculated": 66, "highest_rise_Å": 3.84, "gained_by_changes_of_spin_state_eV": 0.05, "drift_of_the_total_energy_%_of_the_kick": -1.2}, {"kick_eV": 7.637, "outcome": "Ni leaves", "after_fs": 237, "steps_calculated": 74, "highest_rise_Å": 4.89, "kinetic_energy_along_the_normal_eV": 0.11, "binding_that_remains_eV": 0.12, "spare_eV": 0.02, "gained_by_changes_of_spin_state_eV": 0.06, "drift_of_the_total_energy_%_of_the_kick": -0.4}, {"kick_eV": 8.638, "outcome": "Ni leaves", "after_fs": 143, "steps_calculated": 54, "highest_rise_Å": 4.77, "kinetic_energy_along_the_normal_eV": 1.56, "binding_that_remains_eV": 0.09, "spare_eV": 1.52, "gained_by_changes_of_spin_state_eV": 0.07, "drift_of_the_total_energy_%_of_the_kick": -0.6}], "the_slowest_flight_that_left": {"about": "In r²SCAN, after the kick of 7.637 eV. The rise, the kinetic energy and the pull are along the normal, for the centre of mass of the kicked atoms with any ligands that hung on them, less any that have broken away. Their moment is that within the PAW spheres, which hold only part of it.", "columns": ["fs", "rise_Å", "kinetic_energy_eV", "the_cell's_potential_energy_eV", "pull_back_eV_per_Å", "moment_μB"], "rows": [[10.31, 0.51, 6.94, 0.69, 2.26, 0.0], [22.11, 1.04, 5.55, 1.94, 2.77, 0.0], [35.45, 1.58, 4.29, 3.0, 2.08, 1.03], [47.94, 2.02, 3.4, 3.71, 1.98, 1.13], [65.15, 2.55, 2.38, 4.51, 1.85, 1.25], [86.06, 3.07, 1.49, 5.27, 1.52, 1.42], [109.9, 3.54, 0.93, 5.79, 1.0, 1.59], [141.7, 4.02, 0.54, 6.09, 0.71, 1.59], [185.42, 4.51, 0.25, 6.25, 0.52, 1.58]], "hardest_pull_eV_per_Å": 2.79, "at_a_rise_of_Å": 1.22, "as_Ni_comes_clear": {"angle_from_the_normal_deg": 30, "kinetic_energy_of_its_sideways_motion_eV": 0.04, "kinetic_energy_of_the_slab_eV": 0.97, "largest_move_of_an_atom_of_the_slab_Å": 2.9}}, "least_energy_of_a_particle_that_could_give_the_kick": {"about": "By the kinematics of one elastic head-on collision, from the r²SCAN threshold. They hold only for one direct hit from behind the atom, as by an electron that has crossed a thin foil, and aren't thresholds for a plasma's ions.", "an_ion_eV": {"He": 31.1, "Ne": 9.77, "Ar": 7.72, "Kr": 7.68, "Xe": 8.71}, "an_electron_keV": 171.0}, "tests_of_the_method": {"The frozen removal energy in r²SCAN on a shifted 3×3 mesh": {"eV": 5.95, "difference_eV": 0.0, "difference_%": 0.0}}, "structure": {"about": "In Å, with atoms counted from 0.", "cell": [[10.179, 0.0, 0.0], [0.0, 11.095, 0.0], [0.0, 0.0, 20.6]], "symbols": ["Ni", "Ni", "Ni", "Ni", "Ni", "Ni", "Ni", "Ni", "Si", "Si", "Si", "Si", "Si", "Si", "Si", "Si", "Ni", "Ni", "Ni", "Ni", "Ni", "Ni", "Ni", "Ni", "Si", "Si", "Si", "Si", "Si", "Si", "Si", "Si", "Ni", "Ni", "Ni", "Ni", "Ni", "Ni", "Ni", "Ni", "Si", "Si", "Si", "Si", "Si", "Si", "Si", "Si", "Ni", "Ni", "Ni", "Ni", "Ni", "Ni", "Ni", "Ni", "Si", "Si", "Si", "Si", "Si", "Si", "Si", "Si", "Ni", "Ni", "Ni", "Ni", "Ni", "Ni", "Ni", "Ni", "Si", "Si", "Si", "Si", "Si", "Si", "Si", "Si"], "positions": [[2.504, 4.502, 2.0], [2.504, 10.049, 2.0], [7.593, 4.502, 2.0], [7.593, 10.049, 2.0], [5.048, 3.819, 2.0], [5.048, 9.367, 2.0], [10.138, 3.819, 2.0], [10.138, 9.367, 2.0], [1.636, 2.305, 2.0], [1.636, 7.853, 2.0], [6.726, 2.305, 2.0], [6.726, 7.853, 2.0], [4.181, 0.468, 2.0], [4.181, 6.016, 2.0], [9.271, 0.468, 2.0], [9.271, 6.016, 2.0], [0.041, 1.728, 3.674], [0.041, 7.276, 3.674], [5.131, 1.728, 3.674], [5.131, 7.276, 3.674], [2.586, 1.046, 3.674], [2.586, 6.593, 3.674], [7.676, 1.046, 3.674], [7.676, 6.593, 3.674], [0.908, 5.079, 3.674], [0.908, 10.626, 3.674], [5.998, 5.079, 3.674], [5.998, 10.626, 3.674], [3.453, 3.242, 3.674], [3.453, 8.79, 3.674], [8.543, 3.242, 3.674], [8.543, 8.79, 3.674], [2.476, 4.4, 5.366], [2.483, 10.138, 5.38], [7.565, 4.4, 5.366], [7.573, 10.137, 5.38], [5.029, 3.727, 5.382], [5.017, 9.462, 5.362], [10.119, 3.728, 5.381], [10.106, 9.462, 5.362], [1.62, 2.203, 5.431], [1.636, 8.007, 5.211], [6.709, 2.203, 5.431], [6.726, 8.006, 5.212], [4.163, 0.568, 5.43], [4.181, 5.86, 5.215], [9.253, 0.568, 5.43], [9.27, 5.86, 5.215], [10.171, 1.669, 7.26], [0.044, 7.255, 6.663], [5.082, 1.669, 7.261], [5.134, 7.255, 6.663], [2.538, 1.095, 7.261], [2.587, 6.611, 6.665], [7.628, 1.095, 7.26], [7.677, 6.611, 6.665], [0.89, 5.15, 6.938], [0.929, 10.546, 7.183], [5.979, 5.15, 6.939], [6.017, 10.545, 7.183], [3.481, 3.321, 7.189], [3.433, 8.715, 6.937], [8.57, 3.32, 7.188], [8.522, 8.715, 6.936], [2.465, 4.947, 8.566], [2.419, 9.685, 8.623], [7.555, 4.946, 8.565], [7.508, 9.684, 8.623], [4.971, 4.183, 8.631], [5.005, 8.918, 8.564], [10.06, 4.183, 8.631], [10.095, 8.919, 8.563], [1.585, 2.761, 8.646], [1.73, 7.455, 8.623], [6.674, 2.761, 8.645], [6.82, 7.454, 8.623], [4.128, 0.008, 8.652], [4.278, 6.412, 8.623], [9.217, 0.008, 8.651], [9.368, 6.411, 8.622]], "held_atoms": [0, 1, 2, 3, 4, 5, 6, 7, 8, 9, 10, 11, 12, 13, 14, 15, 16, 17, 18, 19, 20, 21, 22, 23, 24, 25, 26, 27, 28, 29, 30, 31], "kicked_atoms": [65], "direction_of_the_kick": [0, 0, 1], "moves_of_over_0.2_Å_by_the_end_of_the_trial_at_7.637_eV": {"Ni 50": [0.06, 0.15, -0.22], "Ni 52": [0.0, 0.09, -0.33], "Si 57": [0.32, -0.09, 0.2], "Si 59": [-0.39, 0.11, 0.14], "Ni 65": [0.74, -0.33, 4.89], "Ni 67": [-0.22, 0.11, -0.17], "Ni 69": [-0.2, -0.24, 0.31], "Si 73": [-0.35, -0.63, 0.21], "Si 76": [-1.77, -2.21, 0.63], "Si 78": [-0.07, -0.07, -0.18]}}, "run_times": ["r²SCAN relaxation in VASP (80 atoms): 1,479 s on 32 vCPUs (Intel Xeon).", "single point in VASP (r²SCAN), 6 runs (79 to 80 atoms): 190 to 902 s each on 32 vCPUs (AMD EPYC, Intel Xeon).", "single points of a free atom or molecule in VASP, in several spin states (r²SCAN) (1 atoms): 456 s on 16 vCPUs (AMD EPYC).", "a leg of a r²SCAN trajectory in VASP, 16 runs (80 atoms): 2,658 to 11,365 s each on 32 vCPUs (AMD EPYC, Intel Xeon).", "single points in VASP (r²SCAN, r²SCAN+rVV10, PBEsol, RPBE), 2 runs (79 to 80 atoms): 389 to 424 s each on 32 vCPUs (AMD EPYC, Intel Xeon).", "single points of a free atom or molecule in VASP, in several spin states (r²SCAN, r²SCAN+rVV10, PBEsol, RPBE) (1 atoms): 834 s on 16 vCPUs (AMD EPYC).", "r²SCAN single point in VASP, with Bader's charges by critic2 (80 atoms): 223 s on 32 vCPUs (Intel Xeon)."]}